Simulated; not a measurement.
{"formula": "Li3LaBi2", "space_group": "P-3m1", "property": "lattice thermal conductivity", "of": {"temperature_K": 300}, "method": {"name": "the phonons' Boltzmann equation with three-phonon, four-phonon and isotope scattering, and wave-like tunnelling between branches, on forces from r²SCAN", "program": "The DFT code, phono3py 4.13 and FourPhonon 1.3, with our own scripts for the force constants", "known_error": "In our test of r²SCAN near 300 K on 44 crystals that are bonded in three dimensions, it lay typically 13% above single crystals' measured values and 50% above polycrystals', and one in ten was off by a factor of 2."}, "notes": ["The conductivity is a mean over directions, for the perfect lattice as it is at 0 K, whether or not that survives to this temperature.", "The force constants were fitted to the forces in 124 randomly displaced supercells, with Born charges found by perturbation theory with r²SCAN.", "The strongest bonds set the cubic forces' share, which says little of a loosely held atom.", "The carriers' medians are weighted by the heat that each mode carries, and that of the free path needn't be the product of the other two. These medians follow whichever modes still carry the heat, so more scattering can raise them.", "Branches are counted from the lowest at each wavevector.", "The phonons' mesh has 2,025 wavevectors, and a listed mode's share of the heat is that of all its equivalent wavevectors together. The modes nearest Γ also stand for the longer waves that the mesh misses, so their shares, and those of the lowest frequencies, depend on the mesh. The four-phonon rates are sampled at random, so the lifetime and share of a mode that is scattered mostly that way can be far off.", "Tunnelling between branches is in the conductivity, and is left out of the shares of the heat and of the medians.", "Wavevectors q are in the reciprocal axes of the conventional cell.", "The vibrations are calculated without spin–orbit coupling, which can shift them with such heavy atoms.", "The remaining notes are on the crystal's structure and ground state.", "Without spin–orbit coupling, the gap in r²SCAN of a compound of Pb, Bi or Po can be far wider than the real one, as it is in PbTe and Bi₂Te₃.", "With spin–orbit coupling a gap in r²SCAN is usually too narrow, so it needn't be nearer the real one than the gap without."], "caution": "Some of these results are doubtful; see the notes after them.", "structure": {"cell": {"a": 4.733, "c": 7.604}, "sites": [["Li", "1a", 0, 0, 0], ["Li", "2d", "1/3", "2/3", 0.1416], ["La", "1b", 0, 0, 0.5], ["Bi", "2d", "1/3", "2/3", 0.7563]], "relaxed_in": "r²SCAN", "starting_structure": "a measured one from the Crystallography Open Database"}, "values": {"conductivity_W_per_m_K": 3.6, "conductivity_by_axis_W_per_m_K": {"a": 3.9, "b": 3.9, "c": 3.1}, "isotopically_pure_conductivity_W_per_m_K": 3.6, "conductivity_in_100_nm_grains_W_per_m_K": 2.5, "conductivity_by_axis_within_one_100_nm_grain_W_per_m_K": {"a": 2.8, "b": 2.8, "c": 1.9}, "frequency_below_which_heat_is_carried_in_100_nm_grains_cm-1": {"50%": 47, "90%": 78}, "percent_of_heat_by_the_lowest_three_branches_in_100_nm_grains": 77, "lattice_thermal_diffusivity_mm2_per_s": 2.3, "isochoric_heat_capacity_MJ_per_m3_K": 1.56, "heat_carriers": {"median_free_path_nm": 41, "median_speed_km_per_s": 1.7, "median_lifetime_ps": 23, "percent_of_heat_capacity_that_carries_half_the_heat": 2.0}, "frequency_below_which_heat_is_carried_cm-1": {"50%": 42, "90%": 73}, "percent_of_heat_by_frequency_cm-1": {"0 to 20": 12, "20 to 30": 12, "30 to 40": 23, "40 to 50": 20, "50 to 60": 13, "60 to 70": 8, "70 to 80": 5, "80 to 90": 2, "over 90": 5}, "percent_of_heat_by_branch": {"1": 28, "2": 28, "3": 27, "4": 4, "5": 5, "6": 3, "7 to 18": 5}, "modes_that_carry_the_most_heat": [{"branch": 3, "at": "q = (0, 0, 1/9)", "equivalent_wavevectors": 2, "frequency_cm-1": 16, "speed_km_per_s": 3.3, "lifetime_ps": 160, "percent_of_heat": 2.5}, {"branch": 3, "at": "q = (1/15, 1/15, 1/9)", "equivalent_wavevectors": 12, "frequency_cm-1": 36, "speed_km_per_s": 3.2, "lifetime_ps": 29, "percent_of_heat": 1.7}, {"branch": 2, "at": "q = (0, 1/15, 1/9)", "equivalent_wavevectors": 6, "frequency_cm-1": 15, "speed_km_per_s": 2.1, "lifetime_ps": 100, "percent_of_heat": 1.7}, {"branch": 3, "at": "q = (1/15, 0, 1/9)", "equivalent_wavevectors": 6, "frequency_cm-1": 22, "speed_km_per_s": 3.0, "lifetime_ps": 48, "percent_of_heat": 1.6}, {"branch": 3, "at": "q = (1/15, 0, 0)", "equivalent_wavevectors": 6, "frequency_cm-1": 19, "speed_km_per_s": 3.6, "lifetime_ps": 27, "percent_of_heat": 1.5}, {"branch": 3, "at": "q = (1/15, 1/15, 0)", "equivalent_wavevectors": 6, "frequency_cm-1": 32, "speed_km_per_s": 3.2, "lifetime_ps": 39, "percent_of_heat": 1.2}, {"branch": 2, "at": "q = (1/15, 0, 0)", "equivalent_wavevectors": 6, "frequency_cm-1": 12, "speed_km_per_s": 2.4, "lifetime_ps": 48, "percent_of_heat": 1.2}, {"branch": 3, "at": "q = (1/15, 0, 2/9)", "equivalent_wavevectors": 6, "frequency_cm-1": 35, "speed_km_per_s": 2.9, "lifetime_ps": 44, "percent_of_heat": 1.1}], "heat_capacity_weighted_anharmonic_linewidth_percent_of_frequency": 2.4, "that_linewidth_without_four_phonon_scattering_percent": 1.2, "cubic_forces_at_classical_thermal_displacements_percent_of_harmonic": 20, "four_phonon_percent_of_heat_carrying_phonons_scattering": 27, "tunnelling_percent_of_conductivity": 2}, "ground_state": {"method": "r²SCAN", "program": "dft", "energy_above_hull_meV_per_atom": 0, "magnetic_order": "none"}, "notes_on_the_results": {"notes": ["The conductivity would be 50% higher without four-phonon scattering, and 1% higher in the relaxation-time approximation.", "Our own correction for the longest sound waves, which phono3py's mesh samples poorly, gives 6% of the conductivity.", "The grains' walls are taken to scatter every phonon. The conductivity in grains includes 0.08 W/(m K) of tunnelling, which was calculated again with the walls' scattering added to the modes' widths. The values by axis within one grain include tunnelling.", "By the fitted force constants, the lowest optical mode at Γ is 63 cm⁻¹, moving the atoms mostly perpendicular to c, with 98% of its kinetic energy on Bi; and the lowest mode of the waves that double the cell, at A, is 34 cm⁻¹, moving the atoms mostly perpendicular to c, with 70% of its kinetic energy on Bi and 29% on La. Under 40 cm⁻¹ the fit can be off by tens of cm⁻¹, and can hide a weak instability. A mode can be low because its atoms are heavy, so these shares needn't show which atom is held most loosely.", "A separate calculation of its harmonic spectrum, by frozen waves, found no imaginary mode at its own wavevectors."]}, "run_times": {"this_property": ["Drawing of randomly displaced supercells: 1 s on 4 vCPUs (AMD EPYC).", "r²SCAN single point, 122 runs: from 6 s (18 atoms, 54 k-points) to 26 s (30 atoms, 48 k-points) on 16 vCPUs (AMD EPYC), summing to 30 min.", "r²SCAN single point, 6 runs (18 atoms, 3×3×3 k-mesh): 17 to 20 s each on 4 vCPUs (AMD EPYC), summing to 1.8 min.", "r²SCAN DFPT permittivity and Born charges with their ground state (6 atoms, 196 k-points, 2,025-point k-mesh for the density and further k-points of its own for the field's response): 79 s on 16 vCPUs (AMD EPYC).", "phono3py and FourPhonon, phonon Boltzmann transport with three-phonon scattering and randomly sampled four-phonon processes, after a fit of force constants to given forces (6 atoms, 2,025 three-phonon q-points): 2.2 min on 16 vCPUs (AMD EPYC).", "Together these used 9.0 vCPU-hours."]}}